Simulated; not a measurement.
{"formula": "CaPdAu3", "space_group": "Cmcm", "property": "orbital make-up of the electronic states", "method": {"name": "r²SCAN, with Löwdin's projections of the states", "program": "our DFT code", "known_error": "In our tests on 61 crystals, our DFT code and VASP agreed within 0.05 eV on a centre and 1 point on a share nine times in ten, but another choice of orbitals often changes a share by 10 to 60% of itself, and typically moves a centre by 0.1 eV, or by 0.3 for an early metal's d and 0.7 for a metal's p."}, "notes": ["Our DFT code projects the states on free atoms' orbitals, made orthogonal by Löwdin's method, and our own script averages over energy, so counts and shares are approximate.", "A shell's centre is the mean energy of the middle 80% of its filled states, over all its element's atoms, and its marks are the means around their 10% and 90% points. Its count includes its share of the bonds, so a formally empty shell has one too.", "Energies are from the Fermi level, and states are counted down to −12 eV. A shell may have gaps between its marks, so its centre is a mean and needn't be a level. Weight in a distant band can pull a mark far out, and the centre too.", "Densities of states are of both spins, and are converged to about 5%, except beside narrow peaks and in dips. Those at the Fermi level are averaged over about 0.1 eV, so beside a steep edge they take in its tail.", "The empty d shell of Ca is projected on for the shares, and not for the counts.", "The d shell of Ca is wide enough to take in part of the neighbours' states, so its weight at the Fermi level can be too high.", "These states are calculated without spin–orbit coupling, which would split Au 5d."], "caution": "Some of these results are doubtful; see the notes after them.", "values": {"filled_shells": {"Pd 4d": {"electrons_per_atom": 9.5, "centre_eV": -2.58, "lower_mark_eV": -5.1, "upper_mark_eV": -1.1}, "Au 5d": {"electrons_per_atom": 9.8, "centre_eV": -4.37, "lower_mark_eV": -5.8, "upper_mark_eV": -2.5}}, "states_at_the_fermi_level_per_eV_per_atom": 0.34, "mean_states_per_eV_per_atom_in_ranges_from_the_fermi_level": {"−1.5 to 0 eV": 0.52, "−0.3 to 0 eV": 0.33, "0 to 0.3 eV": 0.3, "0 to 1.5 eV": 0.34}, "shares_at_the_fermi_level_percent": {"Pd 4d": 21, "Au 5d": 14, "Ca 3d": 11, "the rest": 54}, "states_at_the_fermi_level_per_eV_per_atom_of_its_element": {"Ca 3d": 0.19, "Pd 4d": 0.35, "Au 5d": 0.082}}, "structure": {"cell": {"a": 5.533, "b": 13.423, "c": 5.424}, "sites": [["Ca", "4c", 0, 0.4059, 0.25], ["Pd", "4a", 0, 0, 0], ["Au", "4c", 0, 0.8202, 0.25], ["Au", "8g", 0.247, 0.6433, 0.25]], "relaxed_in": "r²SCAN", "starting_structure": "a calculated one from the Alexandria database"}, "ground_state": {"method": "r²SCAN", "program": "our DFT code", "energy_above_hull_meV_per_atom": 37, "magnetic_order": "none"}, "notes_on_the_results": {"notes": ["Within 1.5 eV of the Fermi level the density of states, per eV and atom and averaged over about 0.1 eV, is highest (1.05) at −1.35 eV. Within 1.5 eV of the Fermi level it is lowest (0.25) at +0.40 eV.", "The rest of the states lies in shells that aren't named, such as most elements' outer s, or in no orbital, as between the atoms. At the Fermi level it is so large that the named shells are a poor description. Most metals' empty p shells aren't projected on, so their neighbours' counts and shares take in part of that weight."]}, "run_times": {"this_property": ["Our DFT code, r²SCAN single point with density of states, 2 runs (10 atoms, 7×7×7 k-mesh, 2,028-point k-mesh for the density of states): 33 to 48 s each on 16 vCPUs (AMD EPYC).", "Of these, the runs added for the analysis of the shells (methods run: r²SCAN) used 13 vCPU-minutes.", "Of these, the runs added for the analysis of the Fermi level (methods run: r²SCAN) used 8.8 vCPU-minutes.", "A calculation may also rest on runs that weren't added for it."]}}